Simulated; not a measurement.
{"formula": "P2TeSe6", "space_group": "R3", "property": "large polarons", "method": {"name": "r²SCAN+rVV10, by Fröhlich's model and Feynman's solution of it, from the band masses, the Born charges and the vibrations at Γ, with the response to a field in r²SCAN", "program": "dft", "known_error": "In our tests on six simple semiconductors and halides, the electrons' coupling lay within 20% of the value that follows from measurements in five (listed by Devreese, arXiv:cond-mat/0004497) and was half of it in CuCl (whose measured phonon we took from memory), and holes, edges of d or f bands and compounds of Pb, Bi or Po weren't tested."}, "notes": ["Spin–orbit coupling is left out. Where an edge is made of the levels of Te or Se, other than s levels, it can change that carrier's mass severalfold, and the other values change with the mass.", "Masses are in electron masses, at the polar phonons' energy from each band edge, and α is the Fröhlich coupling. The model leaves out short-range forces, which can trap a carrier whatever its α.", "Here k is in the reciprocal vectors of the cell that is given.", "The remaining notes are on the crystal's structure and ground state.", "The gap in r²SCAN+rVV10 is typically 20 to 30% too narrow, by our tests.", "With spin–orbit coupling a gap in r²SCAN+rVV10 is usually too narrow, so it needn't be nearer the real one than the gap without."], "structure": {"cell": {"a": 6.466, "c": 20.009}, "sites": [["P", "3a", 0, 0, 0], ["P", "3a", 0, 0, 0.112], ["Te", "3a", 0, 0, 0.3881], ["Se", "9b", 0.0106, 0.6709, 0.8098], ["Se", "9b", 0.0183, 0.3342, 0.6357]], "relaxed_in": "r²SCAN+rVV10", "starting_structure": "a guess, made by putting other elements into another crystal's structure, and relaxing or resizing it with learned potentials"}, "values": {"electron_frohlich_coupling": null, "electron_polaron_binding_meV": null, "electron_polaron_mass_m_e": null, "hole_frohlich_coupling": 1.77, "hole_polaron_binding_meV": 38, "hole_polaron_mass_m_e": 2.4, "mean_longitudinal_polar_phonon_meV": 21}, "ground_state": {"method": "r²SCAN+rVV10", "program": "dft", "energy_above_hull_meV_per_atom": 0, "magnetic_order": "none"}, "notes_on_the_results": {"notes": ["ε∞ is 10.29 and ε₀ is 22.2, and 1/ε∞ − 1/ε₀, as a mean over directions, is 0.0491. The longitudinal polar modes that screen most lie between 14 and 55 meV. One mean stands for them only roughly.", "Electrons, at a point near k = (0.18, 0.17, 0.04): the conductivity mass is 0.81, and α uses ⟨√m⟩² = 0.91. Summed over the polar modes, α is 1.23, and with a mean phonon of 21 meV the length √(ħ/2mω) is 14.2 Å. The polaron is bound by 26.0 meV, and its mass is 1.1. With the band's anisotropy, the coupling is taken to add to the polaron's mass as α = 1.42 would in a round band. By direction and band, the masses run from about 0.43 to 1.8 or more, so one mass stands for them only roughly. None of these numbers for the electrons counts as a value, since in r²SCAN+rVV10 another valley at the zone-boundary point k = (0.5, 0, 0.5), or a flat stretch of the band, lies within 0.05 eV of their edge, and the model leaves that out.", "Holes, at a point near k = (0.21, −0.17, 1.39): the conductivity mass is 1.6, and α uses ⟨√m⟩² = 1.9. Summed over the polar modes, α is 1.77, and with a mean phonon of 21 meV the length √(ħ/2mω) is 9.9 Å. The polaron is bound by 37.9 meV, and its mass is 2.4. With the band's anisotropy, the coupling is taken to add to the polaron's mass as α = 2.05 would in a round band. By direction and band, the masses run from about 0.84 to 3.8 or more, so one mass stands for them only roughly."]}, "run_times": {"this_property": ["r²SCAN+rVV10 finite-difference Γ-point phonons with their ground state (9 atoms, 81 k-points): 98 s on 16 vCPUs (Intel Xeon).", "r²SCAN DFPT permittivity and Born charges with their ground state (9 atoms, 81 k-points, further k-points of its own for the field's response): 45 s on 16 vCPUs (AMD EPYC).", "r²SCAN+rVV10 single point with band energies, 2 runs (9 atoms, 50 k-points, bands at 393 k-points): 31 to 40 s each on 16 vCPUs (Intel Xeon).", "r²SCAN+rVV10 single point with band energies, 4 runs (9 atoms, 50 k-points): from 10 s (bands at 1 k-point) to 19 s (bands at 21 k-points) on 4 vCPUs (Intel Xeon), summing to 58 s.", "Together these used 61 vCPU-minutes."]}}